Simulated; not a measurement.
{"material": "amorphous SiO₂/largely crystalline HfO₂ with an oxide layer of 75% U and 25% Al", "family": "dipole layers between amorphous silica and largely crystalline hafnia", "design": {"dopant": "U", "codopant": "Al", "share": 25}, "added_cations_1e14_per_cm2": {"Al": 1.81, "U": 5.44}, "method": "Learned potentials made this structure. NEP89 quenched the two films, and PET-MAD relaxed them, and then, with every mass set to 25 u, melted the middle of the stack at 5000 K, held it at 3200 K for 4.5 ps, cooled it to 1400 K in 9 ps and then to 100 K, and relaxed it. r²SCAN at 500 eV (PAW, Γ point, dipole correction) then relaxed it for up to 12 steps, towards 0.12 eV/Å. Atoms tagged 0 stayed where the potentials put them, and those tagged 2 moved as one body. The undoped stacks' and crystalline oxides' values were calculated beforehand in the DFT code, with the same PAW files. A threshold shift is the vacuum step of a blank, which is the same stack with a layer of HfO₂, less this stack's.", "check_against_measurements": "This method missed its check: for six elements, differences between mean shifts were 0.32 V off, where 0.25 was allowed and predicting no change gives 0.44. That supports a large change's direction, and not its size. The other quantities are unchecked. Measured with Al alone, in other stacks: +40 mV for each 10¹⁴/cm² (Suarez-Segovia et al., IEEE Electron Device Letters), and +0.12 V for 0.56 nm of its oxide (Zheng et al., IEEE Transactions on Electron Devices, 2022). No measured shift was compared for U.", "limits": "There is no silicon channel, gate metal or fixed charge, and the layer was put at the interface by hand. The potentials have no explicit long-range electrostatics. PET-MAD's energies favour large dipoles more than r²SCAN's do, so it probably exaggerates differences between layers. The slab's free faces can set its gap. The melt's height is fixed by an assumed volume for each oxide, which the added thickness mostly repeats.", "note": "This is one small glass. Its step scatters from glass to glass by 0.6 to 1.2 V, depending on the layer, so only the mean of many is a prediction. A state's shares are as the DFT code divides it among the atoms, and another division would give other shares.", "zero_of_the_shifts": "The blank only adds HfO₂ to HfO₂, which should shift nothing, yet its vacuum step lies 0.26 ± 0.05 V from that of the stack with no layer, for an unknown cause. So the zero of these shifts is unsure by about that much, and those from the blank were mostly more negative than the measured ones. This layer's mean shift is negative from the blank and positive from the stack with no layer, so the calculation doesn't show which way it moves a threshold.", "threshold_shift_of_all_cells_V": {"mean": -0.113, "standard_error": 0.063, "cells": 118, "mean_from_the_stack_with_no_layer": 0.161}, "r2SCAN": {"vacuum_step_hafnia_less_silica_eV": -1.253, "slab_gap_eV": 1.799, "highest_filled_state_shares": {"Si": 0.0, "O": 0.95, "Hf": 0.04, "U": 0.0, "Al": 0.0}, "lowest_empty_state_shares": {"Si": 0.0, "O": 0.1, "Hf": 0.01, "U": 0.89, "Al": 0.0}, "threshold_shift_V": -0.273, "largest_force_left_eV_per_angstrom": 0.11, "dopants": {"Al": {"effective_coordination_number": 3.89, "oxygen_bond_angstrom": 1.77, "share_of_its_oxygens_on_Si": 0.25, "share_of_its_oxygens_on_Hf": 0.5}, "U": {"effective_coordination_number": 3.87, "oxygen_bond_angstrom": 1.958, "share_of_its_oxygens_on_Si": 0.25, "share_of_its_oxygens_on_Hf": 0.46}}, "Si_O_Si_bridges": 42, "oxygens_on_one_Si": 12, "O_O_bonds": 0}, "structure_from_the_learned_potentials": {"cell_angstrom": [10.5, 10.5, 30.0], "elements": "Si Si O O Si O Si O Si Si O O O O O O Si O O Si O O Si O O O O O Si O O O O Si O O Si Si O O Si O Si Si O O Si Si O O O O O O Si O O O O O O O Si O O Si O Si Si O O Si O O O Hf Hf O Hf Hf O Hf Hf O O O O O O Hf O O O O O O O O O Hf Hf O O O Hf Hf O O O Hf O O O O Hf O Hf O O Hf Hf O Hf Hf Hf Hf O O O O O Hf O Hf O O O O O Hf O O O Hf U O O O U U O U O O O O O Al O O O O U O O O O O U O O Al O", "tags": "10101111000111100010000110110000000110011110001110101001110001100001000111221222111212212211122122212112111212222121112212112121112222112121112211111111111111111111111111111", "positions_angstrom": [[9.599, 1.7, 11.852], [3.743, 7.962, 6.088], [6.301, 3.144, 15.413], [6.683, 7.696, 7.983], [8.708, 4.578, 12.741], [1.188, 7.784, 9.438], [7.111, 8.366, 13.663], [2.731, 5.648, 9.153], [7.82, 4.75, 7.142], [2.595, 2.684, 7.418], [5.491, 1.182, 6.255], [5.835, 8.938, 14.566], [10.492, 2.662, 18.504], [4.528, 9.006, 16.892], [6.676, 9.793, 9.912], [7.615, 5.301, 8.66], [2.109, 6.927, 8.398], [10.08, 1.79, 8.254], [6.118, 6.731, 10.415], [6.416, 6.373, 8.868], [4.412, 10.348, 8.217], [3.906, 3.559, 7.737], [4.159, 0.345, 6.68], [8.171, 0.325, 14.292], [4.01, 6.463, 15.376], [9.396, 4.462, 6.978], [10.171, 6.937, 16.557], [4.519, 0.651, 10.636], [6.806, 7.455, 6.372], [1.114, 6.364, 7.266], [6.284, 1.548, 8.751], [2.072, 2.208, 8.854], [2.573, 7.153, 5.236], [4.028, 4.717, 8.858], [5.128, 5.672, 8.205], [8.759, 2.942, 12.5], [10.427, 8.814, 9.291], [6.64, 1.864, 7.186], [7.368, 5.939, 6.116], [2.107, 5.891, 17.55], [10.367, 1.173, 14.72], [0.931, 4.71, 14.808], [7.967, 9.746, 10.908], [9.496, 8.738, 6.444], [3.752, 9.564, 5.788], [1.523, 3.654, 6.744], [5.356, 9.907, 15.855], [0.713, 1.415, 9.334], [4.358, 4.006, 10.268], [0.493, 5.216, 5.048], [4.301, 2.827, 12.647], [6.892, 3.44, 6.909], [0.254, 2.019, 10.761], [9.544, 8.254, 8.005], [1.056, 6.641, 5.674], [9.249, 8.855, 10.416], [0.689, 10.274, 9.299], [6.074, 0.954, 12.993], [3.296, 7.754, 7.653], [2.926, 1.389, 6.527], [8.011, 1.134, 6.788], [4.707, 5.431, 12.302], [3.806, 4.085, 11.807], [10.473, 7.84, 5.491], [5.292, 7.533, 5.756], [9.605, 1.288, 6.76], [10.063, 10.273, 6.378], [5.472, 0.3, 9.4], [0.107, 3.94, 6.04], [7.954, 8.522, 5.902], [10.096, 2.412, 5.652], [6.196, 5.991, 11.849], [0.691, 0.322, 19.269], [6.279, 7.045, 13.086], [2.026, 4.037, 23.134], [8.746, 0.536, 24.516], [3.077, 7.513, 16.995], [4.745, 7.541, 22.941], [3.499, 0.538, 24.526], [6.16, 2.287, 23.416], [3.549, 9.214, 21.058], [6.795, 5.795, 18.955], [8.514, 6.253, 15.744], [9.997, 4.04, 22.93], [0.132, 10.196, 15.404], [9.996, 0.538, 22.934], [4.795, 2.291, 24.892], [0.786, 9.28, 21.32], [4.745, 0.541, 22.938], [0.913, 5.788, 23.416], [9.211, 4.469, 16.698], [5.185, 4.672, 18.993], [0.125, 4.999, 19.023], [9.994, 7.539, 22.931], [2.026, 7.54, 23.136], [8.046, 4.26, 19.528], [10.044, 2.29, 24.89], [7.604, 9.289, 24.94], [7.603, 5.784, 24.945], [2.093, 9.384, 19.693], [6.16, 9.288, 23.418], [8.682, 2.015, 20.727], [8.275, 7.876, 14.59], [2.353, 2.288, 24.952], [4.649, 7.521, 20.812], [4.951, 0.412, 20.748], [0.72, 2.295, 21.121], [2.354, 9.288, 24.951], [3.19, 7.624, 19.11], [3.498, 7.538, 24.528], [7.275, 0.538, 23.125], [4.745, 4.045, 22.941], [2.025, 0.538, 23.138], [8.831, 8.988, 18.081], [0.912, 2.287, 23.42], [7.112, 6.215, 17.075], [1.916, 5.857, 19.597], [0.553, 5.907, 21.282], [10.044, 9.284, 24.89], [8.749, 7.534, 24.517], [4.539, 4.191, 20.771], [7.602, 2.285, 24.939], [9.976, 0.487, 20.845], [9.826, 7.586, 20.878], [0.912, 9.287, 23.419], [7.324, 9.052, 19.376], [7.276, 4.038, 23.126], [0.584, 7.712, 19.308], [5.435, 2.344, 21.209], [10.35, 1.04, 13.112], [7.272, 7.536, 23.132], [3.498, 4.037, 24.527], [10.044, 5.785, 24.887], [8.748, 4.035, 24.515], [5.908, 5.774, 21.265], [7.485, 9.122, 12.31], [4.795, 5.788, 24.902], [8.267, 4.903, 14.245], [2.352, 5.788, 24.947], [1.911, 2.111, 18.983], [3.349, 5.938, 21.048], [2.263, 4.317, 12.043], [4.797, 9.29, 24.897], [6.158, 5.785, 23.424], [3.851, 7.392, 13.712], [4.019, 8.729, 12.425], [2.476, 0.439, 12.985], [2.099, 6.695, 13.14], [0.53, 4.088, 16.708], [2.16, 10.468, 15.796], [9.381, 2.21, 15.463], [4.251, 0.706, 12.734], [2.649, 3.816, 19.867], [4.239, 0.354, 15.051], [3.19, 0.779, 19.828], [8.237, 6.941, 20.009], [1.588, 8.933, 17.461], [1.165, 5.184, 13.077], [2.628, 0.932, 17.37], [1.339, 1.807, 15.173], [2.548, 8.541, 15.135], [6.207, 0.156, 19.26], [7.295, 1.788, 14.867], [2.176, 3.337, 17.252], [8.508, 0.749, 11.14], [6.056, 9.156, 21.326], [10.095, 5.244, 12.344], [5.862, 7.627, 19.167], [9.71, 3.683, 20.285], [6.507, 0.371, 16.345], [8.738, 9.423, 20.826], [10.353, 8.236, 17.675], [7.443, 5.014, 11.784]]}, "structure_after_r2SCAN": {"cell_angstrom": [10.5, 10.5, 30.0], "elements": "Si Si O O Si O Si O Si Si O O O O O O Si O O Si O O Si O O O O O Si O O O O Si O O Si Si O O Si O Si Si O O Si Si O O O O O O Si O O O O O O O Si O O Si O Si Si O O Si O O O Hf Hf O Hf Hf O Hf Hf O O O O O O Hf O O O O O O O O O Hf Hf O O O Hf Hf O O O Hf O O O O Hf O Hf O O Hf Hf O Hf Hf Hf Hf O O O O O Hf O Hf O O O O O Hf O O O Hf U O O O U U O U O O O O O Al O O O O U O O O O O U O O Al O", "tags": "10101111000111100010000110110000000110011110001110101001110001100001000111221222111212212211122122212112111212222121112212112121112222112121112211111111111111111111111111111", "positions_angstrom": [[9.77, 1.693, 11.915], [3.743, 7.962, 6.088], [6.609, 3.025, 15.653], [6.683, 7.696, 7.983], [8.87, 4.528, 12.822], [1.207, 7.791, 9.438], [7.301, 8.264, 13.651], [2.734, 5.645, 9.158], [7.82, 4.75, 7.142], [2.595, 2.684, 7.418], [5.491, 1.182, 6.255], [6.047, 8.878, 14.547], [10.948, 2.639, 18.595], [4.946, 8.969, 16.97], [6.793, 9.828, 9.905], [7.615, 5.301, 8.66], [2.109, 6.927, 8.398], [10.08, 1.79, 8.254], [6.203, 6.661, 10.447], [6.416, 6.373, 8.868], [4.412, 10.348, 8.217], [3.906, 3.559, 7.737], [4.159, 0.345, 6.68], [8.653, 0.457, 14.265], [4.319, 6.38, 15.375], [9.396, 4.462, 6.978], [10.566, 6.978, 16.553], [4.651, 0.562, 10.71], [6.806, 7.455, 6.372], [1.114, 6.364, 7.266], [6.284, 1.548, 8.751], [2.072, 2.208, 8.854], [2.573, 7.153, 5.236], [4.028, 4.717, 8.858], [5.128, 5.672, 8.205], [8.896, 2.884, 12.622], [10.442, 8.806, 9.288], [6.64, 1.864, 7.186], [7.368, 5.939, 6.116], [2.521, 5.876, 17.579], [10.703, 1.204, 14.713], [1.137, 4.682, 14.87], [8.059, 9.739, 10.935], [9.496, 8.738, 6.444], [3.752, 9.564, 5.788], [1.523, 3.654, 6.744], [5.726, 9.85, 15.889], [0.716, 1.421, 9.323], [4.397, 3.991, 10.251], [0.493, 5.216, 5.048], [4.412, 2.699, 12.594], [6.892, 3.44, 6.909], [0.294, 2.078, 10.731], [9.544, 8.254, 8.005], [1.056, 6.641, 5.674], [9.293, 8.799, 10.437], [0.679, 10.28, 9.31], [6.388, 1.045, 13.088], [3.296, 7.754, 7.653], [2.926, 1.389, 6.527], [8.011, 1.134, 6.788], [4.891, 5.302, 12.342], [3.931, 4.008, 11.812], [10.473, 7.84, 5.491], [5.292, 7.533, 5.756], [9.605, 1.288, 6.76], [10.063, 10.273, 6.378], [5.522, 0.27, 9.392], [0.107, 3.94, 6.04], [7.954, 8.522, 5.902], [10.096, 2.412, 5.652], [6.358, 5.891, 11.858], [1.228, 0.326, 19.329], [6.476, 6.944, 13.095], [2.61, 4.036, 23.18], [9.33, 0.534, 24.562], [3.487, 7.492, 17.007], [5.328, 7.54, 22.986], [4.083, 0.537, 24.571], [6.744, 2.286, 23.461], [4.089, 9.219, 21.07], [7.33, 5.799, 19.034], [8.906, 6.259, 15.767], [10.581, 4.039, 22.976], [0.512, 10.199, 15.326], [10.58, 0.538, 22.979], [5.379, 2.29, 24.938], [1.349, 9.276, 21.356], [5.329, 0.54, 22.984], [1.497, 5.787, 23.461], [9.591, 4.511, 16.81], [5.786, 4.594, 19.044], [0.615, 4.989, 19.077], [10.578, 7.538, 22.976], [2.609, 7.539, 23.181], [8.583, 4.258, 19.668], [10.627, 2.289, 24.936], [8.187, 9.288, 24.985], [8.187, 5.782, 24.99], [2.627, 9.38, 19.715], [6.744, 9.287, 23.463], [9.226, 2.015, 20.823], [8.508, 7.82, 14.545], [2.936, 2.287, 24.997], [5.185, 7.521, 20.868], [5.491, 0.421, 20.778], [1.275, 2.307, 21.14], [2.938, 9.287, 24.996], [3.682, 7.591, 19.123], [4.082, 7.537, 24.573], [7.859, 0.536, 23.17], [5.329, 4.044, 22.986], [2.609, 0.537, 23.183], [9.338, 9.045, 18.144], [1.496, 2.286, 23.465], [7.574, 6.283, 17.142], [2.452, 5.838, 19.647], [1.117, 5.903, 21.316], [10.628, 9.283, 24.936], [9.333, 7.533, 24.562], [5.092, 4.175, 20.812], [8.186, 2.284, 24.984], [10.515, 0.462, 20.907], [10.374, 7.586, 20.928], [1.495, 9.286, 23.464], [7.84, 9.057, 19.44], [7.859, 4.037, 23.171], [1.084, 7.708, 19.33], [5.981, 2.338, 21.249], [10.742, 1.191, 13.099], [7.856, 7.535, 23.178], [4.082, 4.036, 24.572], [10.628, 5.784, 24.933], [9.332, 4.034, 24.56], [6.466, 5.773, 21.287], [7.535, 9.113, 12.326], [5.379, 5.788, 24.948], [8.454, 4.841, 14.338], [2.936, 5.787, 24.992], [2.431, 2.104, 19.018], [3.905, 5.928, 21.081], [2.41, 4.268, 12.12], [5.381, 9.289, 24.942], [6.742, 5.784, 23.469], [4.087, 7.293, 13.705], [4.259, 8.604, 12.406], [2.833, 0.299, 13.24], [2.28, 6.647, 13.236], [0.901, 4.098, 16.825], [2.524, 10.49, 15.773], [9.805, 2.25, 15.56], [4.594, 0.623, 12.823], [3.203, 3.81, 19.879], [4.623, 0.372, 15.159], [3.739, 0.78, 19.816], [8.79, 6.948, 20.047], [2.02, 8.938, 17.455], [1.329, 5.144, 13.152], [3.036, 0.902, 17.376], [1.718, 1.795, 15.191], [3.013, 8.54, 15.148], [6.744, 0.171, 19.292], [7.693, 1.821, 14.961], [2.556, 3.33, 17.278], [8.691, 0.687, 11.262], [6.605, 9.163, 21.364], [10.256, 5.192, 12.42], [6.385, 7.615, 19.227], [10.242, 3.668, 20.389], [6.973, 0.232, 16.283], [9.285, 9.419, 20.874], [10.807, 8.224, 17.725], [7.622, 4.936, 11.826]]}, "run_times": ["melt and quench of 2 cells with the learned potential PET-MAD, 64 runs (173 atoms): 2,999 to 6,741 s each on 4 vCPUs (AMD EPYC, Intel Xeon).", "r²SCAN relaxation, 126 runs (173 atoms): 633 to 6,068 s each on 16 vCPUs (AMD EPYC, Intel Xeon).", "HSE06 single point, 4 runs (173 atoms): 687 to 966 s each on 16 vCPUs (AMD EPYC, Intel Xeon)."]}